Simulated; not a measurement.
{"formula": "C14H10N4O6Zn", "space_group": "P-1", "property": "electric field gradients and quadrupole couplings", "method": {"name": "r²SCAN+rVV10", "program": "dft", "known_error": "In our tests on 74 crystals, 83 quadrupole couplings of various elements lay typically 10% from the measured ones, and within 25% four times in five, though small ones can be far off."}, "notes": ["The gradients are for atoms at rest. Vzz is the tensor's principal value of largest size. A coupling is the size of eQVzz/h, for the isotope's tabulated quadrupole moment Q (Stone, IAEA, INDC(NDS)-0833, 2021). A site's number counts its element's sites in the structure's order.", "Our tests had no ²H, and no ¹⁴N in a molecule. Where water or a CH₃, NH₃ or NH₄ group turns, a measured coupling is an average, and can be far smaller.", "The remaining notes are on the crystal's structure and ground state.", "In a crystal of molecules, the gap in r²SCAN+rVV10 was typically 35 to 45% narrower than by G₀W₀ in our tests."], "caution": "Some of these results are doubtful; see the notes after them.", "structure": {"cell": {"a": 4.945, "b": 6.396, "c": 12.417, "alpha": 91.75, "beta": 100.16, "gamma": 112.21}, "sites": [["Zn", "1a", 0, 0, 0], ["C", "2i", 0.0089, 0.7878, 0.2039], ["C", "2i", 0.035, 0.2814, 0.6935], ["C", "2i", 0.1592, 0.6865, 0.1337], ["C", "2i", 0.1608, 0.1753, 0.6305], ["C", "2i", 0.1826, 0.9391, 0.7773], ["C", "2i", 0.2286, 0.9965, 0.6722], ["C", "2i", 0.3422, 0.8672, 0.6119], ["O", "2i", 0.1803, 0.7571, 0.0397], ["O", "2i", 0.257, 0.5475, 0.1738], ["O", "2i", 0.4124, 0.2612, 0.0703], ["N", "2i", 0.071, 0.0479, 0.8377], ["N", "2i", 0.4289, 0.7545, 0.5651], ["H", "2i", 0.0329, 0.585, 0.3361], ["H", "2i", 0.2083, 0.2291, 0.5517], ["H", "2i", 0.2435, 0.807, 0.8132], ["H", "2i", 0.3852, 0.3952, 0.1008], ["H", "2i", 0.4302, 0.7013, 0.9728]], "relaxed_in": "r²SCAN+rVV10", "starting_structure": "a measured one from the Crystallography Open Database"}, "values": {"sites": {"Zn": {"Vzz_1e21_V_per_m2": -3.72, "asymmetry": 0.66, "isotope": "67Zn", "quadrupole_coupling_size_MHz": 11.0, "highest_NQR_line_MHz": 3.08}, "C1": {"Vzz_1e21_V_per_m2": 2.9, "asymmetry": 0.72}, "C2": {"Vzz_1e21_V_per_m2": 3.37, "asymmetry": 0.12}, "C3": {"Vzz_1e21_V_per_m2": 3.39, "asymmetry": 0.28}, "C4": {"Vzz_1e21_V_per_m2": 4.07, "asymmetry": 0.25}, "C5": {"Vzz_1e21_V_per_m2": 3.48, "asymmetry": 0.75}, "C6": {"Vzz_1e21_V_per_m2": -2.09, "asymmetry": 0.31}, "C7": {"Vzz_1e21_V_per_m2": -3.49, "asymmetry": 0.0}, "O1": {"Vzz_1e21_V_per_m2": 10.0, "asymmetry": 0.96, "isotope": "17O", "quadrupole_coupling_size_MHz": 6.2, "highest_NQR_line_MHz": 1.65}, "O2": {"Vzz_1e21_V_per_m2": -13.1, "asymmetry": 0.36, "isotope": "17O", "quadrupole_coupling_size_MHz": 8.09, "highest_NQR_line_MHz": 2.37}, "O3": {"Vzz_1e21_V_per_m2": -12.3, "asymmetry": 0.82, "isotope": "17O", "quadrupole_coupling_size_MHz": 7.59, "highest_NQR_line_MHz": 2.07}, "N1": {"Vzz_1e21_V_per_m2": -7.45, "asymmetry": 0.21, "Vzz_axis": "at 60° to its shortest bond (to C)", "isotope": "14N", "quadrupole_coupling_size_MHz": 3.68, "highest_NQR_line_MHz": 2.96}, "N2": {"Vzz_1e21_V_per_m2": -8.28, "asymmetry": 0.07, "Vzz_axis": "towards a neighbouring C", "isotope": "14N", "quadrupole_coupling_size_MHz": 4.09, "highest_NQR_line_MHz": 3.14}, "H1": {"Vzz_1e21_V_per_m2": 2.87, "asymmetry": 0.03, "isotope": "2H", "quadrupole_coupling_size_MHz": 0.198, "highest_NQR_line_MHz": 0.15}, "H2": {"Vzz_1e21_V_per_m2": 2.76, "asymmetry": 0.04, "isotope": "2H", "quadrupole_coupling_size_MHz": 0.19, "highest_NQR_line_MHz": 0.145}, "H3": {"Vzz_1e21_V_per_m2": 2.69, "asymmetry": 0.11, "isotope": "2H", "quadrupole_coupling_size_MHz": 0.186, "highest_NQR_line_MHz": 0.144}, "H4": {"Vzz_1e21_V_per_m2": 3.0, "asymmetry": 0.12, "isotope": "2H", "quadrupole_coupling_size_MHz": 0.208, "highest_NQR_line_MHz": 0.162}, "H5": {"Vzz_1e21_V_per_m2": 3.35, "asymmetry": 0.09, "isotope": "2H", "quadrupole_coupling_size_MHz": 0.231, "highest_NQR_line_MHz": 0.179}}}, "ground_state": {"method": "r²SCAN+rVV10", "program": "dft", "energy_above_hull_meV_per_atom": 226, "magnetic_order": "none"}, "notes_on_the_results": {"notes": ["By Löwdin's projections, N1's p orbital along the axis of Vzz holds 1.59 electrons, and the two across it 1.18 each on average; N2's p orbital along the axis of Vzz holds 1.50 electrons, and the two across it 1.10 each on average. These counts move charge from anions to cations, so they compare only between sites with like neighbours, and to about 0.03 electron. In our tests such counts followed large changes of a gradient, but not always those of about 10%.", "Where the asymmetry is near 1, Vzz's sign and axis say little.", "The remaining notes are on the crystal's structure and ground state.", "Its volume ends 6% smaller than in the measured structure from which it began. The calculation leaves out thermal and zero-point expansion."]}, "run_times": {"this_property": ["r²SCAN+rVV10 single point with electric field gradients (35 atoms, 140 k-points): 18 s on 16 vCPUs (Intel Xeon).", "r²SCAN+rVV10 single point (35 atoms, 140 k-points): 22 s on 16 vCPUs (AMD EPYC).", "Together these used 11 vCPU-minutes."]}}